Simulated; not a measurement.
{"formula": "Sr2YAg2", "space_group": "P4/mbm", "property": "relaxed structure and formation energy", "method": {"name": "r²SCAN", "program": "dft", "known_error": "On alloys and other crystals with few anions or none in our tests, it missed measured formation enthalpies by 0.05 eV per atom and volumes by 1.5% on average. Its competing phases and elements may have used any of our builds. Put on one zero, their energies agreed within 0.13 meV per atom in nine of ten, but about one magnetic run in fifty ended in another state."}, "notes": ["A learned potential took the relaxation's first steps, and DFT finished it. No distortion of lower symmetry was looked for, except any that an order of spins or orbitals brings, so the crystal may be unstable against one.", "The hull is built from a list of measured and predicted phases of these elements, in the same method. Most of those were relaxed by a learned potential and then loosely by DFT, which in a few left the potential's cell as it was.", "In our tests the cohesive energies of 22 transition metals missed by 0.4 eV per atom on average, and a compound carries its elements' errors in proportion.", "The states at the Fermi level are averaged over about 0.1 eV.", "The formation energy is relative to fcc Sr (ferromagnetic in r²SCAN, unlike the real metal; the moments lower that metal by about 8 meV per Sr atom), hcp Y (ferromagnetic in r²SCAN, unlike the real metal; the moments lower that metal by about 40 meV per Y atom) and fcc Ag.", "Our list of phases has no other structure of this formula, so none was compared."], "values": {"formation_energy_eV_per_atom": -0.154, "energy_above_hull_meV_per_atom": 93, "cohesive_energy_eV_per_atom": 2.84, "band_gap_eV": 0.0, "states_at_fermi_level_per_eV_per_atom": 0.67, "unenhanced_sommerfeld_coefficient_mJ_per_K2_per_mol_of_atoms": 1.57, "density_g_per_cm3": 5.07, "volume_Å3_per_atom": 31.46, "magnetic_order": "none", "dimensions_of_bonding": 3, "is_polar": false, "nearest_neighbours_Å": {"Ag–Ag": 2.92, "Y–Ag": 3.21, "Sr–Ag": 3.33}, "neighbours": {"Sr": "6 Ag (2 at 3.33 and 4 at 3.41 Å), 4 Y at 3.84 Å and 1 Sr at 3.94 Å", "Y": "4 Ag at 3.21 Å and 8 Sr at 3.84 Å [distorted cuboctahedron]", "Ag": "1 Ag at 2.92 Å, 2 Y at 3.21 Å and 6 Sr (2 at 3.33 and 4 at 3.41 Å)"}, "lowest_mixture_of_other_formulas": [{"formula": "YAg", "space_group": "Pm-3m", "share_of_atoms": 0.4, "formation_energy_eV_per_atom": -0.323, "structure_is_from": "the Materials Project"}, {"formula": "Sr5Ag2", "space_group": "C2/c", "share_of_atoms": 0.35, "formation_energy_eV_per_atom": -0.168, "structure_is_from": "Alexandria"}, {"formula": "Sr3Ag2", "space_group": "R-3", "share_of_atoms": 0.25, "formation_energy_eV_per_atom": -0.236, "structure_is_from": "the Materials Project"}], "energy_above_that_mixture_meV_per_atom": 93}, "structure": {"cell": {"a": 8.149, "c": 4.737}, "sites": [["Sr", "4g", 0.1708, 0.6708, 0], ["Y", "2b", 0, 0, 0.5], ["Ag", "4h", 0.3734, 0.8734, 0.5]], "relaxed_in": "r²SCAN", "before_relaxation": {"source": "a calculated one from the Alexandria database", "space_group": "P4/mbm", "cell": {"a": 8.191, "c": 4.749}, "sites": [["Sr", "4g", 0.1704, 0.6704, 0], ["Y", "2b", 0, 0, 0.5], ["Ag", "4h", 0.371, 0.871, 0.5]]}}, "notes_on_the_results": {"notes": ["No lower state came from starting with parallel or opposed spins."]}, "run_times": {"relaxation_and_ground_state": ["The learned potential PET-MAD, first guess at the structure, which DFT may not use (10 atoms): 9 s on 4 vCPUs (AMD EPYC).", "r²SCAN single point, 9 runs (10 atoms): from 9 s (90 k-points, light settings) to 21 s (300 k-points) on 4 vCPUs (Intel Xeon), summing to 2.2 min.", "r²SCAN single point, 3 runs (20 atoms, spin-polarised, light settings): from 12 s (54 k-points) to 26 s (64 k-points) on 16 vCPUs (Intel Xeon), summing to 64 s.", "r²SCAN relaxation (10 atoms, 128 k-points, 5 steps): 4 s on 16 vCPUs (AMD EPYC).", "r²SCAN single point with band energies (10 atoms, 160 k-points, bands at 93 k-points): 6 s on 16 vCPUs (AMD EPYC).", "Together these used 29 vCPU-minutes."]}}